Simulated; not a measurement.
{"step": "CH3C(CH3)OH* → CH3C(CH2)OH* + H*", "face": "Ir(111)", "about": "Part of a network of reactions for the thermal atomic layer deposition of Ir on itself. The slab was cut from the crystal at rev-vdW-DF2's lattice (a = 3.859 Å), and is 11.1 Å thick, with its lowest 67% of atoms held. In rev-vdW-DF2's tests of this slab with Cl, CO and an adatom, a finer k-mesh than the energies' moved an energy of adsorption by up to 0.02 eV (1.0%), a wider cell (where the site was the same) by 0.05 eV (2.3%), and more held layers by 0.06 eV (2.9%), where the percentages are of those energies' mean size.", "method": "Plane-wave PAW DFT in our DFT code. rev-vdW-DF2 made the structures and vibrations, from starts that learned potentials proposed, and r²SCAN+rVV10, optB88-vdW and RPBE are single points on those structures. optB88-vdW is close kin to rev-vdW-DF2, so their agreement shows little, and RPBE has no dispersion, so it binds large fragments too weakly. A star marks what is adsorbed. Each fragment is alone in its cell on a clean face, where a film that grows is crowded and rough. Energies are electronic, with no zero-point energy unless they say so. The slab is Ir96, with its lowest 64 atoms held, in a cell of 1.03 nm² by 27.5 Å, with a dipole correction. Its k-mesh is 2×2 shifted for structures and 3×3 shifted for energies, which are extrapolated from a Gaussian smearing of 0.2 eV. Each energy had a search for lower electronic states. rev-vdW-DF2's also tested for a magnet, and the other methods have spin only where it found one. Wavenumbers are with the slab held still, so by the reduced mass the stretch of a bond to one of its atoms is too low, by up to about half where that atom is much the lighter. Reactants and products are each at their lowest found, and apart, from runs that aren't among those timed here. Atoms count as bonded within 1.22 times the sum of their covalent radii plus 0.1 Å, and hollows of different stacking aren't told apart.", "search": "The learned potential PET-MAD began 18 scans and 40 guesses with the bonds half made, and refined the lowest, which it also tried at 24 other places. Another learned potential climbed from 32 copies of the lowest tops. DFT tried 2 of the lowest paths, and a lower one may exist. Moves between sites and conformers are taken to be faster than the step. One calculator jumped between all these structures, which is the likely cause of any warning on its trajectory's energy.", "known_errors": ["Against 15 barriers of small molecules on Ru, Rh, Ir and NiAl, derived from measurements (three are those of functionals that match molecular beams, one of them RPBE), the mean absolute error was 0.41 eV (46% of the mean size) in rev-vdW-DF2, 0.50 (55%) in r²SCAN+rVV10, 0.35 (39%) in optB88-vdW and 0.16 (18%) in RPBE. On average rev-vdW-DF2 put the 7 from the gas 0.56 eV (77%) too low, the 5 splittings on the surface 0.29 eV (31%) too low and the 3 recombinations 0.28 eV (22%) too high. In rev-vdW-DF2, 29 differences between them of over 0.2 eV (0.87 on average) were 58% off, and 86% had the right sign. So rev-vdW-DF2 missed our pass mark (0.2 eV and 25%, with differences under 50% off and 85% right in sign). RPBE met it. Trends between faces are barely tested. No measured case had a halogen, a precursor or a large ligand, or was on Mo or a silicide.", "A random 162 steps were searched again on PET-MAD alone, about three times as hard and from another seed. In rev-vdW-DF2 its top was over 0.1 eV lower (about 14% of a typical barrier) in 24, and that much higher in 11. Only 10 of the lower ones were converged saddles that lead to the products, and those were at most 0.5 eV lower.", "As a test of the program alone, VASP made r²SCAN+rVV10 single points on the same structures for 1099 steps of smaller fragments without spin. Its barriers differed from our DFT code's by a mean 0.004 eV (0.6% of their mean size), and by at most 0.03."], "outcome": "The top is a saddle that was converged on DFT's forces, with a negative curvature along its mode. DFT relaxations from its two sides gave the structures before and after it. Those could stop at 0.05 eV/Å, so either may be a shelf and no true minimum.", "top_above_the_reactants_eV": {"rev-vdW-DF2": 0.46, "r²SCAN+rVV10": 0.42, "optB88-vdW": 0.57, "RPBE": 0.58, "range": "0.16 eV, 32% of their mean size (0.15 eV without RPBE)"}, "reaction_energy_eV": {"rev-vdW-DF2": -0.34, "r²SCAN+rVV10": -0.4, "optB88-vdW": -0.26, "RPBE": -0.21, "range": "0.19 eV, 63% of their mean size (0.14 eV without RPBE)", "signs": "agree"}, "rates": {"about": "By transition-state theory, at kT/h over the highest in free energy of the top and the two sides, with no tunnelling, diffusion or count of equivalent paths. Where two fragments meet, a constant is per site, and is to be multiplied by both coverages. The adsorbate's atoms vibrate harmonically on a rigid slab, with imaginary modes and those under 50 cm⁻¹ raised to that, which understates the entropy of what is loosely bound.", "°C": [200, 300, 400], "forward": {"rev-vdW-DF2_zero_point_change_to_the_top_eV": -0.12, "rev-vdW-DF2_prefactor_over_the_top_at_300_°C_per_s": "2.9e+12", "log10_rate_constant_per_s": {"rev-vdW-DF2": [8.8, 9.5, 10.0], "r²SCAN+rVV10": [9.2, 9.8, 10.2], "optB88-vdW": [7.6, 8.5, 9.1], "RPBE": [7.6, 8.5, 9.1], "range": [1.6, 1.3, 1.1], "range_without_RPBE": [1.6, 1.3, 1.1]}}, "backward": {"rev-vdW-DF2_zero_point_change_to_the_top_eV": -0.02, "rev-vdW-DF2_prefactor_over_the_top_at_300_°C_per_s": "8.0e+12", "log10_rate_constant_per_s": {"rev-vdW-DF2": [4.6, 6.1, 7.1], "r²SCAN+rVV10": [4.3, 5.8, 6.9], "optB88-vdW": [4.2, 5.7, 6.8], "RPBE": [4.7, 6.2, 7.2], "range": [0.5, 0.5, 0.4], "range_without_RPBE": [0.4, 0.4, 0.3]}}}, "in_rev-vdW-DF2": {"apart": {"CH3C(CH3)OH*": "C to 1 Ir; O to 1 Ir", "CH3C(CH2)OH*": "C to 1 Ir (×2); O to 1 Ir", "H*": "H to 1 Ir"}, "along_the_path": {"before": {"eV_against_the_top_on_the_structures_mesh": -0.47, "parting_C6–H8_Å": 1.11, "bonded": "C to 1 Ir; O to 1 Ir"}, "top": {"eV_against_the_top_on_the_structures_mesh": 0.0, "parting_C6–H8_Å": 1.48, "bonded": "C to 1 Ir (×2); H to 1 Ir; O to 1 Ir"}, "after": {"eV_against_the_top_on_the_structures_mesh": -0.61, "parting_C6–H8_Å": 2.63, "bonded": "C to 1 Ir (×2); H to 3 Ir; O to 1 Ir"}}, "at_the_top": {"bonds_to_the_slab_Å": {"C5–Ir(s)": [2.11], "C6–Ir(s)": [2.27], "H8–Ir(s)": [1.63], "O10–Ir(s)": [2.25]}, "own_bonds_Å": {"C1–C5": 1.52, "C5–C6": 1.51, "C5–O10": 1.49}, "bader_charge_e": 0.0, "bader_charges_e": {"C1": 0.02, "C5": 0.28, "C6": -0.1, "O10": -0.98}, "work_function_eV": {"clean": 5.75, "with_it": 4.74}, "d_band_centre_of_the_bonded_atoms_when_clean_eV": -2.13, "largest_move_of_a_slab_atom_Å": 0.14, "wavenumbers_cm-1": "736i 116 147 156 240 262 267 313 356 443 510 611 653 706 823 897 993 1035 1066 1123 1174 1253 1347 1384 1418 1428 2059 2891 2912 2988 3021 3035 3419", "structure_Å": "C1 0.00 0.00 3.18; H2 0.43 0.22 4.17; H3 -1.03 0.38 3.15; H4 -0.05 -1.09 3.03; C5 0.83 0.66 2.09; C6 0.99 2.15 2.29; H7 0.04 2.65 2.50; H8 1.95 3.08 1.65; H9 1.69 2.33 3.13; O10 2.22 0.15 2.17; H11 2.18 -0.83 2.24; Ir(s) 0.13 0.32 0.12; Ir(s) 1.45 2.72 0.13; Ir(s) 2.87 0.30 0.02"}}, "run_times": ["a search for a fragment's poses with the learned potential PET-MAD (107 atoms): 772 s on 16 vCPUs (AMD EPYC).", "a search for a step's saddles with the learned potential PET-MAD (107 atoms): 1,853 s on 16 vCPUs (AMD EPYC).", "rev-vdW-DF2 search for a saddle and its ends in our DFT code, with the learned potential PET-MAD choosing the steps (107 atoms): 1,340 s on 16 vCPUs (AMD EPYC).", "rev-vdW-DF2 relaxation of a slab in our DFT code (96 atoms): 58 s on 16 vCPUs (AMD EPYC).", "rev-vdW-DF2 single point on a slab in our DFT code, with a search for lower electronic states, 3 runs (96 to 107 atoms): 30 to 773 s each on 16 vCPUs (AMD EPYC).", "r²SCAN+rVV10 single point on a slab in our DFT code, with a search for lower electronic states, 2 runs (96 to 107 atoms): 206 to 355 s each on 16 vCPUs (AMD EPYC).", "optB88-vdW single point on a slab in our DFT code, with a search for lower electronic states, 2 runs (96 to 107 atoms): 52 to 107 s each on 16 vCPUs (AMD EPYC).", "RPBE single point on a slab in our DFT code, with a search for lower electronic states, 2 runs (96 to 107 atoms): 39 to 94 s each on 16 vCPUs (AMD EPYC).", "searches for saddles and their ends with a learned potential, and not DFT (107 atoms): 20 s on one shared H100.", "rev-vdW-DF2 force constants of an adsorbate by finite differences in our DFT code, 2 runs (107 atoms): 1,055 to 1,187 s each on 16 vCPUs (AMD EPYC)."]}